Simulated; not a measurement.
{"material": "amorphous SiO₂/largely crystalline HfO₂ with an oxide layer of 50% Al and 50% Zr", "family": "dipole layers between amorphous silica and largely crystalline hafnia", "design": {"dopant": "Al", "codopant": "Zr", "share": 50}, "added_cations_1e14_per_cm2": {"Al": 3.63, "Zr": 3.63}, "method": "Learned potentials made this structure. NEP89 quenched the two films, and PET-MAD relaxed them, and then, with every mass set to 25 u, melted the middle of the stack at 5000 K, held it at 3200 K for 4.5 ps, cooled it to 1400 K in 9 ps and then to 100 K, and relaxed it. r²SCAN at 500 eV (PAW, Γ point, dipole correction) then relaxed it for up to 12 steps, towards 0.12 eV/Å. Atoms tagged 0 stayed where the potentials put them, and those tagged 2 moved as one body. The undoped stacks' and crystalline oxides' values were calculated beforehand in the DFT code, with the same PAW files. A threshold shift is the vacuum step of a blank, which is the same stack with a layer of HfO₂, less this stack's.", "check_against_measurements": "This method missed its check: for six elements, differences between mean shifts were 0.32 V off, where 0.25 was allowed and predicting no change gives 0.44. That supports a large change's direction, and not its size. The other quantities are unchecked. Measured with Al alone, in other stacks: +40 mV for each 10¹⁴/cm² (Suarez-Segovia et al., IEEE Electron Device Letters), and +0.12 V for 0.56 nm of its oxide (Zheng et al., IEEE Transactions on Electron Devices, 2022). No measured shift was compared for Zr.", "limits": "There is no silicon channel, gate metal or fixed charge, and the layer was put at the interface by hand. The potentials have no explicit long-range electrostatics. PET-MAD's energies favour large dipoles more than r²SCAN's do, so it probably exaggerates differences between layers. The slab's free faces can set its gap. The melt's height is fixed by an assumed volume for each oxide, which the added thickness mostly repeats.", "note": "This is one small glass. Its step scatters from glass to glass by 0.6 to 1.2 V, depending on the layer, so only the mean of many is a prediction. A state's shares are as the DFT code divides it among the atoms, and another division would give other shares.", "zero_of_the_shifts": "The blank only adds HfO₂ to HfO₂, which should shift nothing, yet its vacuum step lies 0.26 ± 0.05 V from that of the stack with no layer, for an unknown cause. So the zero of these shifts is unsure by about that much, and those from the blank were mostly more negative than the measured ones.", "threshold_shift_of_all_cells_V": {"mean": 0.092, "standard_error": 0.076, "cells": 128, "mean_from_the_stack_with_no_layer": 0.357}, "r2SCAN": {"vacuum_step_hafnia_less_silica_eV": -1.284, "slab_gap_eV": 4.174, "highest_filled_state_shares": {"Si": 0.0, "O": 0.94, "Hf": 0.04, "Al": 0.02, "Zr": 0.0}, "lowest_empty_state_shares": {"Si": 0.0, "O": 0.4, "Hf": 0.59, "Al": 0.0, "Zr": 0.01}, "threshold_shift_V": 0.036, "largest_force_left_eV_per_angstrom": 0.101, "dopants": {"Al": {"effective_coordination_number": 3.9, "oxygen_bond_angstrom": 1.777, "share_of_its_oxygens_on_Si": 0.31, "share_of_its_oxygens_on_Hf": 0.69}, "Zr": {"effective_coordination_number": 4.23, "oxygen_bond_angstrom": 2.015, "share_of_its_oxygens_on_Si": 0.44, "share_of_its_oxygens_on_Hf": 0.5}}, "Si_O_Si_bridges": 42, "oxygens_on_one_Si": 12, "O_O_bonds": 0}, "structure_from_the_learned_potentials": {"cell_angstrom": [10.5, 10.5, 29.0], "elements": "Si O O O O O O Si O Si O O Si O Si Si O O O O O O O Si O Si Si Si O Si O O Si O Si O O O Si Si O O O O O O Si Si O O O O O O Si Si O O O O O Si Si O O O O Si O Si O Si Hf O O Hf O O Hf Hf Hf O O Hf O O Hf O O O O O O Hf Hf O O Hf O O O O O O O O Hf O O Hf O O Hf Hf O O Hf O O O O O O Hf O Hf O O O Hf O O O Hf Hf Hf Hf O O O O O Hf Hf Al O O O Zr O Al O O O Al O Zr O O O Zr O Al Zr O O", "tags": "1110101010101110100110010101011000111110100101100001110011010011010000012111122211122211212122121112111211122212212212112221211112122121212122221111111111111111111111", "positions_angstrom": [[8.333, 2.653, 11.292], [3.26, 1.792, 9.959], [5.256, 6.214, 14.214], [4.388, 4.452, 6.339], [1.837, 8.036, 12.298], [7.135, 4.186, 6.272], [4.209, 2.693, 18.425], [8.097, 5.47, 6.647], [7.234, 2.564, 12.549], [2.338, 1.19, 6.083], [6.392, 1.14, 10.085], [5.652, 2.505, 7.716], [5.141, 7.749, 10.012], [7.923, 5.963, 10.448], [8.976, 7.509, 13.591], [0.326, 8.301, 8.708], [8.996, 1.193, 11.399], [5.387, 7.601, 8.316], [7.51, 8.94, 7.25], [4.767, 0.84, 12.008], [7.355, 7.454, 13.428], [2.685, 3.723, 8.051], [7.8, 0.941, 7.84], [0.495, 4.041, 10.835], [9.202, 10.196, 5.694], [6.24, 3.668, 13.287], [0.176, 9.542, 6.026], [2.207, 7.873, 13.905], [9.549, 5.746, 5.946], [3.314, 0.856, 11.286], [9.325, 9.095, 13.819], [5.148, 8.707, 6.054], [6.307, 1.23, 8.488], [0.181, 9.492, 7.64], [2.481, 8.414, 10.875], [6.766, 4.995, 12.558], [9.528, 7.896, 9.638], [3.554, 7.43, 10.175], [7.436, 4.852, 9.365], [5.132, 10.328, 6.311], [10.286, 1.852, 13.9], [1.743, 5.409, 6.111], [5.978, 4.854, 8.552], [9.593, 7.028, 12.168], [0.517, 6.892, 7.918], [1.528, 3.879, 12.11], [6.2, 6.482, 12.871], [0.481, 6.482, 6.344], [0.49, 7.967, 5.558], [2.345, 2.781, 5.625], [3.814, 0.568, 5.765], [5.64, 9.242, 10.347], [1.402, 8.702, 9.752], [9.436, 6.519, 14.784], [2.765, 4.144, 6.481], [6.256, 7.944, 6.986], [7.65, 3.358, 9.969], [5.62, 6.955, 11.409], [8.501, 5.274, 8.222], [1.207, 0.326, 15.651], [6.557, 0.323, 5.648], [7.849, 10.387, 6.579], [5.999, 0.038, 11.237], [3.165, 9.844, 10.89], [1.267, 0.123, 5.453], [0.967, 2.945, 9.691], [5.297, 0.058, 7.936], [2.272, 2.344, 8.796], [1.971, 1.234, 7.666], [5.749, 4.013, 7.162], [7.004, 6.656, 6.367], [9.428, 6.606, 10.627], [9.991, 2.287, 23.111], [6.614, 6.267, 17.362], [9.867, 3.96, 19.342], [0.354, 5.736, 19.362], [7.272, 7.432, 19.771], [3.593, 4.036, 23.538], [2.15, 7.535, 22.016], [4.741, 5.784, 23.104], [2.839, 4.211, 17.746], [1.673, 2.342, 17.678], [4.723, 0.633, 19.741], [9.989, 5.786, 23.12], [5.991, 5.785, 21.519], [6.033, 0.534, 23.485], [0.48, 2.362, 19.42], [1.884, 3.973, 19.788], [8.841, 7.538, 23.547], [4.145, 5.409, 18.675], [8.844, 0.543, 23.546], [1.917, 0.53, 19.785], [8.842, 4.035, 23.541], [4.74, 9.282, 23.11], [0.566, 9.213, 19.434], [0.74, 9.28, 21.535], [1.769, 5.956, 17.992], [0.49, 2.45, 15.823], [1.675, 9.037, 17.74], [0.784, 4.038, 23.484], [7.128, 9.258, 17.907], [3.264, 9.106, 14.158], [1.861, 7.631, 19.954], [3.268, 9.283, 21.722], [4.09, 7.273, 16.562], [4.732, 7.587, 19.695], [3.235, 7.538, 18.254], [8.52, 2.288, 21.722], [0.784, 0.536, 23.484], [7.406, 7.537, 22.013], [4.142, 9.434, 18.153], [3.593, 7.534, 23.537], [9.992, 9.286, 23.122], [5.901, 5.881, 19.368], [8.519, 9.289, 21.735], [3.265, 5.785, 21.721], [8.41, 0.356, 18.123], [0.747, 2.285, 21.529], [6.77, 4.073, 19.821], [7.233, 0.537, 19.87], [0.739, 5.789, 21.533], [3.272, 2.284, 21.728], [6.034, 4.041, 23.485], [5.928, 2.255, 19.417], [3.593, 0.533, 23.541], [5.711, 9.338, 19.419], [7.006, 1.904, 17.731], [9.642, 6.038, 17.491], [2.574, 6.295, 13.957], [7.407, 0.538, 22.018], [4.117, 4.618, 16.1], [8.518, 5.788, 21.732], [6.033, 7.531, 23.48], [8.337, 7.52, 17.991], [7.404, 4.038, 22.013], [3.326, 0.782, 18.233], [4.74, 2.285, 23.117], [9.889, 0.478, 19.474], [5.994, 2.291, 21.534], [1.282, 4.443, 15.962], [0.783, 7.537, 23.494], [5.994, 9.281, 21.528], [2.155, 4.034, 22.012], [2.156, 0.534, 22.014], [5.251, 6.138, 16.021], [0.174, 5.547, 10.319], [4.62, 3.553, 13.194], [3.884, 0.908, 16.261], [8.635, 0.384, 13.269], [2.212, 2.601, 14.483], [10.172, 5.408, 15.906], [9.398, 3.81, 15.676], [2.214, 1.114, 12.448], [9.6, 3.629, 11.576], [1.163, 2.408, 12.978], [7.828, 0.997, 15.024], [3.232, 4.515, 14.304], [9.808, 7.59, 19.476], [9.578, 1.692, 17.117], [6.563, 3.688, 14.879], [7.778, 2.64, 15.99], [1.092, 8.097, 15.059], [0.651, 9.236, 16.277], [2.969, 0.493, 14.656], [7.025, 10.16, 12.378], [9.622, 9.191, 17.315]]}, "structure_after_r2SCAN": {"cell_angstrom": [10.5, 10.5, 29.0], "elements": "Si O O O O O O Si O Si O O Si O Si Si O O O O O O O Si O Si Si Si O Si O O Si O Si O O O Si Si O O O O O O Si Si O O O O O O Si Si O O O O O Si Si O O O O Si O Si O Si Hf O O Hf O O Hf Hf Hf O O Hf O O Hf O O O O O O Hf Hf O O Hf O O O O O O O O Hf O O Hf O O Hf Hf O O Hf O O O O O O Hf O Hf O O O Hf O O O Hf Hf Hf Hf O O O O O Hf Hf Al O O O Zr O Al O O O Al O Zr O O O Zr O Al Zr O O", "tags": "1110101010101110100110010101011000111110100101100001110011010011010000012111122211122211212122121112111211122212212212112221211112122121212122221111111111111111111111", "positions_angstrom": [[8.441, 2.65, 11.187], [3.397, 1.949, 9.892], [5.443, 6.228, 13.898], [4.388, 4.452, 6.339], [1.94, 8.382, 12.148], [7.135, 4.186, 6.272], [4.471, 2.814, 18.012], [8.097, 5.47, 6.647], [7.414, 2.531, 12.5], [2.338, 1.19, 6.083], [6.337, 1.108, 10.096], [5.652, 2.505, 7.716], [5.211, 7.705, 9.973], [8.033, 5.945, 10.424], [9.111, 7.58, 13.385], [0.326, 8.301, 8.708], [9.072, 1.179, 11.212], [5.387, 7.601, 8.316], [7.51, 8.94, 7.25], [4.731, 0.732, 12.039], [7.517, 7.535, 13.05], [2.685, 3.723, 8.051], [7.8, 0.941, 7.84], [0.56, 4.057, 10.71], [9.202, 10.196, 5.694], [6.38, 3.673, 13.118], [0.176, 9.542, 6.026], [2.435, 7.967, 13.661], [9.549, 5.746, 5.946], [3.401, 0.861, 11.079], [9.523, 9.148, 13.527], [5.148, 8.707, 6.054], [6.307, 1.23, 8.488], [0.181, 9.492, 7.64], [2.599, 8.554, 10.707], [7.084, 4.965, 12.478], [9.561, 7.925, 9.668], [3.629, 7.446, 10.199], [7.444, 4.857, 9.361], [5.132, 10.328, 6.311], [10.442, 1.911, 13.623], [1.743, 5.409, 6.111], [5.978, 4.854, 8.552], [9.841, 6.898, 12.111], [0.517, 6.892, 7.918], [1.659, 3.923, 11.915], [6.422, 6.438, 12.616], [0.481, 6.482, 6.344], [0.49, 7.967, 5.558], [2.345, 2.781, 5.625], [3.814, 0.568, 5.765], [5.804, 9.125, 10.478], [1.468, 8.719, 9.645], [9.44, 6.732, 14.717], [2.765, 4.144, 6.481], [6.256, 7.944, 6.986], [7.652, 3.346, 9.929], [5.744, 6.701, 11.155], [8.501, 5.274, 8.222], [1.51, 0.428, 15.235], [6.557, 0.323, 5.648], [7.849, 10.387, 6.579], [6.054, 0.002, 11.276], [3.356, 9.94, 10.411], [1.267, 0.123, 5.453], [0.945, 2.861, 9.642], [5.297, 0.058, 7.936], [2.272, 2.344, 8.796], [1.971, 1.234, 7.666], [5.749, 4.013, 7.162], [7.004, 6.656, 6.367], [9.536, 6.566, 10.565], [10.242, 2.412, 22.629], [6.848, 6.346, 16.901], [10.13, 4.072, 18.984], [0.61, 5.849, 18.923], [7.539, 7.553, 19.27], [3.844, 4.161, 23.056], [2.402, 7.659, 21.534], [4.993, 5.909, 22.622], [3.092, 4.321, 17.379], [1.988, 2.451, 17.228], [4.985, 0.732, 19.28], [10.24, 5.911, 22.638], [6.242, 5.91, 21.037], [6.284, 0.659, 23.003], [0.671, 2.433, 18.912], [2.135, 4.103, 19.315], [9.092, 7.662, 23.064], [4.418, 5.539, 18.223], [9.096, 0.668, 23.064], [2.156, 0.666, 19.321], [9.093, 4.16, 23.059], [4.991, 9.406, 22.628], [0.799, 9.335, 18.978], [0.992, 9.404, 21.052], [2.008, 6.075, 17.522], [0.772, 2.546, 15.474], [1.973, 9.211, 17.328], [1.035, 4.163, 23.002], [7.406, 9.358, 17.406], [3.534, 9.139, 13.965], [2.102, 7.739, 19.485], [3.52, 9.408, 21.24], [4.281, 7.35, 16.114], [5.003, 7.706, 19.233], [3.491, 7.666, 17.82], [8.771, 2.412, 21.24], [1.036, 0.661, 23.002], [7.657, 7.661, 21.53], [4.439, 9.542, 17.671], [3.844, 7.659, 23.054], [10.243, 9.41, 22.639], [6.176, 6.002, 18.91], [8.77, 9.413, 21.253], [3.516, 5.91, 21.239], [8.663, 0.47, 17.62], [0.999, 2.41, 21.046], [7.027, 4.195, 19.36], [7.485, 0.625, 19.376], [0.99, 5.914, 21.05], [3.523, 2.408, 21.245], [6.285, 4.166, 23.002], [6.173, 2.378, 18.975], [3.845, 0.657, 23.058], [5.998, 9.447, 18.929], [7.323, 2.091, 17.357], [9.878, 6.042, 17.162], [2.798, 6.406, 13.49], [7.658, 0.662, 21.536], [4.287, 4.694, 15.689], [8.769, 5.912, 21.249], [6.284, 7.656, 22.998], [8.615, 7.621, 17.486], [7.655, 4.162, 21.53], [3.594, 0.882, 17.801], [4.991, 2.409, 22.635], [10.105, 0.547, 19.042], [6.245, 2.416, 21.052], [1.522, 4.558, 15.473], [1.034, 7.662, 23.012], [6.245, 9.405, 21.045], [2.406, 4.159, 21.53], [2.407, 0.658, 21.531], [5.435, 6.174, 15.679], [0.257, 5.535, 10.149], [4.795, 3.603, 12.845], [4.22, 1.042, 15.848], [8.822, 0.446, 13.134], [2.46, 2.627, 14.102], [10.415, 5.523, 15.557], [9.653, 3.944, 15.246], [2.194, 1.01, 12.125], [9.681, 3.652, 11.467], [1.33, 2.393, 12.699], [8.283, 0.974, 15.056], [3.362, 4.603, 13.925], [10.054, 7.723, 18.99], [9.956, 1.976, 16.94], [6.605, 3.648, 14.72], [8.075, 2.811, 15.666], [1.302, 8.074, 14.804], [0.944, 9.373, 15.882], [3.35, 0.579, 14.253], [7.077, 10.286, 12.457], [9.918, 9.327, 16.873]]}, "run_times": ["melt and quench of 2 cells with the learned potential PET-MAD, 64 runs (166 atoms): 2,160 to 4,729 s each on 4 vCPUs (Intel Xeon).", "r²SCAN relaxation, 128 runs (166 atoms): 83 to 837 s each on 16 vCPUs (AMD EPYC, Intel Xeon).", "HSE06 single point, 4 runs (166 atoms): 379 to 714 s each on 16 vCPUs (AMD EPYC, Intel Xeon)."]}